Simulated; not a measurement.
{"formula": "C10H4O9Sr2", "space_group": "C2/c", "property": "spin–orbit splittings at the band edges", "method": {"name": "r²SCAN with spin–orbit coupling", "program": "dft", "known_error": "In our tests on 11 semiconductors with no atom heavier than tellurium, r²SCAN's split-off energies were typically 5% under the measured ones (in Carrier and Wei, arXiv:cond-mat/0403409), while its gaps are usually too narrow, and its spin splittings have had only one test against measurement (Sakano et al., arXiv:1205.3005)."}, "notes": ["The bands, and so the gap, were made self-consistent with spin–orbit coupling, with no atom moved.", "The crystal has an inversion, which with time reversal keeps every level twofold, so no band's spins are split.", "Coordinates of k are in the reciprocal axes of the conventional cell.", "The remaining notes are on the crystal's structure and ground state.", "The gap in r²SCAN+rVV10 is typically 20 to 30% too narrow, by our tests."], "values": {"r²SCAN_gap_without_the_coupling_eV": 3.28, "r²SCAN_gap_with_the_coupling_eV": 3.28, "valence_top_at": "near k = (0.29, 0.96, −0.04)", "conduction_bottom_at": "zone-boundary point k = (0, 1, 0)", "valence_spin_splitting_meV": 0, "valence_spin_splitting_coefficient_α_eV_Å": 0, "conduction_spin_splitting_meV": 0, "conduction_spin_splitting_coefficient_α_eV_Å": 0}, "structure": {"cell": {"a": 8.129, "b": 17.198, "c": 7.614, "beta": 98.36}, "sites": [["Sr", "4e", 0, 0.1682, 0.25], ["Sr", "4e", 0, 0.7785, 0.25], ["H", "8f", 0.0597, 0.0229, 0.8366], ["H", "8f", 0.2245, 0.0254, 0.584], ["C", "8f", 0.0532, 0.423, 0.4778], ["C", "8f", 0.1046, 0.4378, 0.977], ["C", "8f", 0.1151, 0.3427, 0.4444], ["C", "8f", 0.1551, 0.486, 0.4558], ["C", "8f", 0.2288, 0.3778, 0.9438], ["O", "4e", 0, 0.0128, 0.25], ["O", "8f", 0.0106, 0.2878, 0.4414], ["O", "8f", 0.1288, 0.1183, 0.9625], ["O", "8f", 0.1998, 0.3318, 0.8142], ["O", "8f", 0.236, 0.1645, 0.5795]], "relaxed_in": "r²SCAN+rVV10", "starting_structure": "a measured one from the Crystallography Open Database"}, "ground_state": {"method": "r²SCAN+rVV10", "program": "dft", "energy_above_hull_meV_per_atom": 137, "magnetic_order": "none"}, "notes_on_the_results": {"notes": ["Without the coupling, neither edge is a threefold level that lies clear of the other bands, so no split-off energy is given."]}, "run_times": {"this_property": ["r²SCAN single point, 2 runs (50 atoms): 8 s (3×3×3 k-mesh) and 19 s (90 k-points) on 16 vCPUs (AMD EPYC).", "r²SCAN single point with band energies, 3 runs (50 atoms, 3×3×3 k-mesh): from 14 s (bands at 23 k-points) to 29 s (bands at 66 k-points) on 16 vCPUs (AMD EPYC), summing to 61 s.", "r²SCAN+SOC single point with band energies (50 atoms, 3×3×3 k-mesh, with a search for the band edges over many further k-points): 31 s on 16 vCPUs (AMD EPYC).", "Together these used 32 vCPU-minutes."]}}